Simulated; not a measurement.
{"formula": "Ca2AlTaO6", "space_group": "P2_1/c", "property": "phonon spectrum", "method": {"name": "harmonic phonons by finite displacements in r²SCAN", "program": "The DFT code for the forces and phonopy 4.13 for the interpolation, with our own scripts for the force constants and sums", "known_error": "In our tests of r²SCAN on insulators without moments, the highest optical frequency at Γ, without any longitudinal shift, was typically 1.3% from the measured one (91 crystals) and the entropy at 298 K 1.2% (62), with nine in ten within about 6 and 4%, but one soft polar mode was 30% too low."}, "notes": ["The force constants are from frozen waves at 8 distinct wavevectors, on a superlattice that is at least 10 Å across.", "The LO–TO splitting is from Born charges and ε∞ found by perturbation theory with r²SCAN.", "The sums over the modes are given whether or not the crystal survives to each temperature, and leave out anharmonicity and thermal expansion.", "An instability between the calculated wavevectors could be missed, as could a weak one to a uniform strain.", "The Debye temperature is that of a Debye spectrum with the same mean frequency, and can lie far from the usual one, which rests on the sound waves.", "The dispersion's lines are in the reciprocal axes of the conventional cell, and run from Γ up to the wave that doubles the primitive cell. A point with * is interpolated, which is least sure for the lowest branches, and can make a real mode imaginary. At ζ = 0 the longitudinal modes have their shift for that direction.", "Wavevectors q are in the reciprocal axes of the conventional cell.", "The values leave out spin–orbit coupling.", "The remaining notes are on the crystal's structure and ground state.", "In a wide-gap oxide of Ti, V, Nb, Ta, Mo or W, the gap in r²SCAN is typically 0 to 15% below the measured edge of absorption, by our tests."], "values": {"has_imaginary_modes": false, "highest_frequency_cm-1": 851, "optical_frequencies_at_gamma_cm-1": [106, 110, 146, 158, 162, 162, 174, 178, 185, 187, 188, 193, 207, 216, 219, 222, 250, 256, 272, 273, 281, 283, 284, 288, 292, 325, 331, 342, 343, 349, 357, 362, 369, 385, 394, 429, 430, 436, 475, 481, 482, 486, 488, 511, 532, 588, 591, 595, 618, 628, 634, 640, 640, 645, 780, 819, 851], "frequencies_at_zone_boundary_cm-1": {"q = (0, 0, 1/2)": [84, 84, 88, 88, 146, 146, 158, 158, 170, 170, 174, 174, 189, 189, 212, 212, 216, 216, 237, 237, 243, 243, 282, 282, 301, 301, 306, 306, 326, 326, 346, 346, 355, 355, 367, 367, 415, 415, 419, 419, 474, 474, 483, 483, 497, 497, 528, 528, 591, 591, 618, 618, 624, 624, 642, 642, 786, 786, 841, 841], "q = (1/2, 0, 0)": [88, 99, 100, 120, 135, 135, 144, 159, 164, 178, 179, 193, 200, 206, 206, 218, 219, 232, 236, 239, 239, 247, 251, 264, 284, 289, 320, 320, 321, 328, 352, 360, 390, 392, 402, 402, 411, 414, 414, 426, 443, 448, 457, 469, 494, 503, 537, 537, 546, 553, 576, 576, 654, 662, 665, 673, 792, 794, 844, 845], "q = (1/2, 1/2, 1/2)": [91, 91, 106, 106, 140, 140, 153, 153, 163, 163, 174, 174, 186, 186, 200, 200, 209, 209, 274, 274, 276, 276, 289, 289, 309, 309, 324, 324, 340, 340, 346, 346, 360, 360, 383, 383, 390, 390, 397, 397, 477, 477, 489, 489, 511, 511, 527, 527, 597, 597, 626, 626, 633, 633, 640, 640, 775, 775, 822, 822], "q = (0, 1/2, 1/2)": [95, 95, 106, 106, 130, 130, 143, 143, 169, 169, 200, 200, 205, 205, 223, 223, 236, 236, 237, 237, 265, 265, 272, 272, 287, 287, 315, 315, 319, 319, 356, 356, 392, 392, 403, 403, 404, 404, 421, 421, 455, 455, 464, 464, 487, 487, 542, 542, 548, 548, 567, 567, 665, 665, 669, 669, 793, 793, 843, 843], "q = (1/2, 0, 1/2)": [102, 102, 108, 108, 129, 129, 158, 158, 175, 175, 181, 181, 205, 205, 213, 213, 217, 217, 232, 232, 243, 243, 270, 270, 298, 298, 317, 317, 325, 325, 352, 352, 358, 358, 410, 410, 415, 415, 436, 436, 438, 438, 456, 456, 519, 519, 537, 537, 546, 546, 613, 613, 640, 640, 660, 660, 790, 790, 838, 838], "q = (0, 1/2, 0)": [104, 104, 113, 113, 127, 127, 157, 157, 167, 167, 186, 186, 201, 201, 220, 220, 223, 223, 251, 251, 252, 252, 281, 281, 298, 298, 319, 319, 325, 325, 351, 351, 365, 365, 393, 393, 410, 410, 437, 437, 450, 450, 460, 460, 516, 516, 530, 530, 549, 549, 612, 612, 635, 635, 667, 667, 790, 790, 836, 836], "q = (1/2, 1/2, 0)": [110, 110, 120, 120, 126, 126, 153, 153, 157, 157, 176, 176, 206, 206, 213, 213, 229, 229, 255, 255, 257, 257, 275, 275, 312, 312, 325, 325, 344, 344, 350, 350, 370, 370, 386, 386, 397, 397, 437, 437, 441, 441, 473, 473, 522, 522, 529, 529, 564, 564, 626, 626, 634, 634, 650, 650, 790, 790, 822, 822]}, "dispersion_cm-1": {"(ζ, 0, 0)": {"ζ = 0": [0, 0, 0, 106, 111, 146, 158, 162, 162, 174, 179, 185, 187, 188, 200, 207, 219, 222, 223, 250, 256, 272, 281, 283, 284, 288, 292, 320, 325, 339, 343, 349, 357, 362, 369, 377, 385, 403, 429, 433, 475, 481, 482, 486, 488, 511, 532, 558, 588, 591, 595, 618, 628, 634, 640, 641, 780, 790, 819, 851], "ζ = 1/4*": [77, 81, 102, 109, 129, 134, 161, 163, 176, 177, 182, 188, 191, 195, 200, 203, 206, 215, 232, 234, 241, 267, 277, 282, 290, 293, 305, 314, 317, 329, 342, 360, 365, 379, 384, 390, 406, 406, 426, 427, 456, 460, 466, 482, 496, 519, 532, 557, 558, 568, 577, 607, 643, 647, 649, 654, 789, 794, 827, 850], "ζ = 1/2": [88, 99, 100, 120, 135, 135, 144, 159, 164, 178, 179, 193, 200, 206, 206, 218, 219, 232, 236, 239, 239, 247, 251, 264, 284, 289, 320, 320, 321, 328, 352, 360, 390, 392, 402, 402, 411, 414, 414, 426, 443, 448, 457, 469, 494, 503, 537, 537, 546, 553, 576, 576, 654, 662, 665, 673, 792, 794, 844, 845]}, "(0, ζ, 0)": {"ζ = 0": [0, 0, 0, 107, 110, 146, 159, 162, 162, 174, 178, 185, 187, 193, 198, 207, 216, 222, 227, 250, 256, 273, 281, 283, 284, 288, 292, 320, 331, 331, 342, 349, 356, 357, 369, 385, 394, 395, 430, 436, 475, 481, 482, 486, 488, 511, 531, 545, 588, 591, 595, 618, 633, 640, 640, 645, 780, 784, 819, 851], "ζ = 1/4*": [62, 70, 103, 111, 113, 134, 158, 161, 168, 175, 180, 185, 188, 203, 205, 215, 219, 222, 239, 243, 249, 274, 277, 288, 290, 292, 300, 328, 329, 331, 347, 352, 354, 364, 376, 385, 392, 422, 427, 434, 454, 465, 478, 481, 493, 520, 528, 541, 565, 567, 600, 617, 637, 638, 655, 660, 784, 789, 820, 849], "ζ = 1/2": [104, 104, 113, 113, 127, 127, 157, 157, 167, 167, 186, 186, 201, 201, 220, 220, 223, 223, 251, 251, 252, 252, 281, 281, 298, 298, 319, 319, 325, 325, 351, 351, 365, 365, 393, 393, 410, 410, 437, 437, 450, 450, 460, 460, 516, 516, 530, 530, 549, 549, 612, 612, 635, 635, 667, 667, 790, 790, 836, 836]}, "(0, 0, ζ)": {"ζ = 0": [0, 0, 0, 106, 110, 146, 158, 162, 162, 174, 184, 185, 187, 188, 207, 210, 217, 219, 222, 250, 256, 272, 274, 283, 284, 287, 292, 324, 325, 341, 343, 349, 357, 362, 369, 385, 385, 397, 429, 430, 475, 480, 481, 486, 488, 511, 532, 548, 588, 591, 595, 618, 628, 634, 640, 645, 780, 793, 819, 851], "ζ = 1/4*": [48, 50, 81, 102, 106, 149, 158, 162, 167, 177, 181, 181, 189, 191, 200, 215, 216, 217, 224, 244, 247, 270, 278, 283, 284, 292, 299, 316, 323, 340, 343, 344, 350, 362, 374, 379, 396, 404, 426, 428, 474, 477, 484, 485, 487, 507, 530, 537, 588, 593, 602, 620, 627, 631, 640, 644, 782, 790, 827, 849], "ζ = 1/2": [84, 84, 88, 88, 146, 146, 158, 158, 170, 170, 174, 174, 189, 189, 212, 212, 216, 216, 237, 237, 243, 243, 282, 282, 301, 301, 306, 306, 326, 326, 346, 346, 355, 355, 367, 367, 415, 415, 419, 419, 474, 474, 483, 483, 497, 497, 528, 528, 591, 591, 618, 618, 624, 624, 642, 642, 786, 786, 841, 841]}}, "density_of_states": {"bin_width_cm-1": 50, "percent_of_modes": [0, 3, 8, 12, 12, 9, 9, 9, 7, 6, 6, 5, 6, 3, 0, 3, 3, 0]}, "mean_frequency_cm-1": 373, "mean_frequency_by_element_cm-1": {"Ca": 210, "Al": 407, "Ta": 190, "O": 452}, "debye_temperature_of_the_mean_frequency_K": 715, "widest_gap_cm-1": 102, "branch_groups": [{"branches": 56, "range_cm-1": [0, 673], "kinetic_energy_percent": {"O": 57, "Ca": 21, "Ta": 11, "Al": 11}}, {"branches": 2, "range_cm-1": [775, 797], "kinetic_energy_percent": {"O": 94}}, {"branches": 2, "range_cm-1": [818, 851], "kinetic_energy_percent": {"O": 97}}], "zero_point_energy_meV_per_atom": 69.3, "vibrational_free_energy_meV_per_atom": {"50 K": 69, "100 K": 68, "200 K": 61, "298 K": 46, "600 K": -35, "1000 K": -197}, "vibrational_entropy_J_per_K_mol_atoms": {"50 K": 0.7, "100 K": 3.6, "200 K": 11.0, "298 K": 17.8, "600 K": 32.6, "1000 K": 44.7}, "isochoric_heat_capacity_J_per_K_mol_atoms": {"50 K": 2.0, "100 K": 7.0, "200 K": 14.7, "298 K": 18.8, "600 K": 23.0, "1000 K": 24.2}, "isochoric_specific_heat_at_298_K_J_per_g_K": 0.489, "mean_on_site_force_constant_N_per_m": {"Ca": 122, "Al": 286, "Ta": 560, "O": 226}, "rms_displacement_along_one_axis_at_298_K_Å": {"Ca": 0.08, "Al": 0.058, "Ta": 0.051, "O": 0.074}, "rms_displacement_along_one_axis_at_0_K_Å": {"Ca": 0.048, "Al": 0.042, "Ta": 0.026, "O": 0.054}, "rms_displacement_by_axis_at_298_K_Å": {"Ca": {"a": 0.078, "b": 0.082, "c": 0.079}, "Al": {"a": 0.058, "b": 0.058, "c": 0.057}, "Ta": {"a": 0.051, "b": 0.051, "c": 0.05}, "O": {"a": 0.073, "b": 0.075, "c": 0.074}}}, "structure": {"cell": {"a": 5.361, "b": 5.423, "c": 9.299, "beta": 125.07}, "sites": [["Ca", "4e", 0.2415, 0.0359, 0.749], ["Al", "2a", 0, 0, 0], ["Ta", "2d", 0.5, 0, 0.5], ["O", "4e", 0.1705, 0.2173, 0.4627], ["O", "4e", 0.2449, 0.709, 0.4621], ["O", "4e", 0.3172, 0.0163, 0.2452]], "relaxed_in": "r²SCAN", "starting_structure": "a calculated one from the Open Quantum Materials Database"}, "ground_state": {"method": "r²SCAN", "program": "dft", "energy_above_hull_meV_per_atom": 0, "magnetic_order": "none"}, "notes_on_the_results": {"notes": ["The optical frequencies at Γ are without the shift of the longitudinal modes, which takes none above the highest.", "The zone's boundary is listed only where a wave doubles the cell. The softest mode there has 58% of its kinetic energy on Ta, 19% on Ca and 18% on O, and moves the atoms mostly along a. Ta moves furthest."]}, "run_times": {"this_property": ["r²SCAN single point, 37 runs (20 atoms, 64 k-points): 18 to 34 s each on 4 vCPUs (AMD EPYC), summing to 17 min.", "r²SCAN single point, 108 runs (40 atoms, 32 k-points): 15 to 25 s each on 16 vCPUs (AMD EPYC), summing to 35 min.", "r²SCAN DFPT permittivity and Born charges with their ground state (20 atoms, 36 k-points, further k-points of its own for the field's response): 12 s on 16 vCPUs (AMD EPYC).", "phonopy, phonon spectrum and thermal properties from given force constants (20 atoms): 6 s on 4 vCPUs (AMD EPYC).", "phonopy, phonon density of states from given force constants (20 atoms): 4 s on 4 vCPUs (AMD EPYC).", "phonopy, phonon dispersion from given force constants (20 atoms): 2 s on 4 vCPUs (AMD EPYC).", "Together these used 10 vCPU-hours."]}}